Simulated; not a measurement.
{"formula": "Ga7Te10", "space_group": "R32", "property": "piezoelectric response", "method": {"name": "r²SCAN+rVV10, from the Berry phases and stresses of strained cells, the Born charges and the vibrations at Γ, at 0 K, with the response to a field in r²SCAN", "program": "dft", "known_error": "In our tests of r²SCAN on three crystals like wurtzite, d₃₃ was 2 to 20% from the measured one, and a soft crystal's coefficients, or those whose electrons' and atoms' parts largely cancel, can be much further off."}, "notes": ["The coefficients are the independent ones of one domain, in Voigt's notation, with x along a and y in the plane of a and b. e is for a held strain, and d for a free crystal.", "The values leave out spin–orbit coupling.", "The remaining notes are on the crystal's structure and ground state.", "Without spin–orbit coupling, a narrow gap in r²SCAN+rVV10 of a compound of Sb, Te, Hg or Tl can be too wide as well as too narrow."], "caution": "Some of these results are doubtful; see the notes after them.", "structure": {"cell": {"a": 14.389, "c": 17.886}, "sites": [["Ga", "6c", 0, 0, 0.069], ["Ga", "18f", 0.0042, 0.4166, 0.7488], ["Ga", "18f", 0.0787, 0.1929, 0.2691], ["Te", "6c", 0, 0, 0.332], ["Te", "9d", 0.5872, 0, 0], ["Te", "9e", 0.1717, 0, 0.5], ["Te", "18f", 0.0316, 0.4665, 0.3954], ["Te", "18f", 0.0532, 0.8621, 0.1279]], "relaxed_in": "r²SCAN+rVV10", "starting_structure": "a measured one from the Crystallography Open Database"}, "values": {"largest_longitudinal_e_C_per_m2": 0.02, "largest_longitudinal_d_pC_per_N": 0.6, "largest_shear_d_pC_per_N": 2.5, "size_of_hydrostatic_d_pC_per_N": 0.0, "largest_longitudinal_g_mV_m_per_N": 6.2, "largest_thickness_coupling_k2_percent": 0.0, "largest_shear_thickness_coupling_k2_percent": 0.1, "largest_clamped_film_e31f_C_per_m2": 0.06, "largest_harvesting_figure_GPa": 0.0, "e_C_per_m2": {"e11": -0.02, "e14": 0.04}, "d_pC_per_N": {"d11": -0.6, "d14": 2.3}, "elastic_constants_GPa": {"C11": 44.5, "C12": 12.6, "C13": 13.2, "C33": 63.7, "C44": 17.4, "C14": -2.1}}, "ground_state": {"method": "r²SCAN+rVV10", "program": "dft", "energy_above_hull_meV_per_atom": 0, "magnetic_order": "none"}, "notes_on_the_results": {"notes": ["The longitudinal e is largest in size along a, at −0.02 C/m². Of that, +0.17 comes from the electrons with the atoms held, and −0.19 from the atoms' shifts, to which the vibration at 177 cm⁻¹ (63% Ga and 37% Te, by kinetic energy) gives −0.15.", "A plate's most nearly longitudinal thickness vibration has a coupling k² of under 0.1%, however the plate is cut. A shear thickness vibration's k² is up to 0.1%, with the normal along (x, y, z) = (0.00, −0.89, 0.45). Its motion is along (x, y, z) = (1.00, 0.00, 0.00), with an e of 0.04 C/m² in size and a stiffness at zero field of 18.0 GPa. The static permittivity along that normal is 11.5.", "In a film that its substrate holds in the plane, the transverse coefficient e₃₁,f, which is the charge on its faces for a stretch in the plane, is up to 0.06 C/m² in size, with the film's normal along a. With that normal, e₃₁,f is +0.06 C/m² for a stretch along (x, y, z) = (0.00, 0.80, 0.60), against −0.02 for one across that. Of the +0.06, −0.10 comes from the electrons with the atoms held, and +0.16 from the atoms' shifts, to which the vibration at 177 cm⁻¹ (63% Ga and 37% Te, by kinetic energy) gives +0.09. The harvesting figure e₃₁,f²/ε is under 0.1 GPa.", "In size, the largest longitudinal d is 0.6 pC/N, along a. The largest voltage coefficient g of a plate with electrodes on its faces, which is d over the free crystal's permittivity, both along its normal, is 6.2 mV m/N, along a. The largest shear coefficient of any cut is 2.5 pC/N in size, with the field along (x, y, z) = (0.00, 0.97, 0.24), and the shear in the plane normal to the field. The crystal isn't polar, so an equal pressure on all sides gives no polarisation.", "No total e here reaches 0.1 C/m², and two programs' values can differ by 0.02 C/m², so e and the figures that follow from it are rough."]}, "run_times": {"this_property": ["r²SCAN+rVV10 finite-difference Γ-point phonons with their ground state (34 atoms, 3×3×3 k-mesh): 32 s on one H100 GPU.", "r²SCAN DFPT permittivity and Born charges with their ground state (34 atoms, 3×3×3 k-mesh, 5×5×5 k-mesh for the density and further k-points of its own for the field's response): 5.8 min on 16 vCPUs (Intel Xeon 6975P-C).", "r²SCAN+rVV10 single point with Berry-phase polarisation, 2 runs (34 atoms, 4×4×4 k-mesh): 2.7 to 4.8 min each on 16 vCPUs (AMD EPYC).", "r²SCAN+rVV10 single point with Berry-phase polarisation, 3 runs (34 atoms, 4×4×4 k-mesh): 30 to 31 s each on one H100 GPU, summing to 93 s.", "Together these used 3.5 vCPU-hours and 2.1 min of an H100."]}}